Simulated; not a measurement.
{"material": "amorphous SiO₂/largely crystalline HfO₂ with an oxide layer of 75% Li and 25% Sr", "family": "dipole layers between amorphous silica and largely crystalline hafnia", "design": {"dopant": "Sr", "codopant": "Li", "share": 75}, "added_cations_1e14_per_cm2": {"Li": 5.44, "Sr": 1.81}, "method": "Learned potentials made this structure. NEP89 quenched the two films, and PET-MAD relaxed them, and then, with every mass set to 25 u, melted the middle of the stack at 5000 K, held it at 3200 K for 4.5 ps, cooled it to 1400 K in 9 ps and then to 100 K, and relaxed it. r²SCAN at 500 eV (PAW, Γ point, dipole correction) then relaxed it for up to 12 steps, towards 0.12 eV/Å. Atoms tagged 0 stayed where the potentials put them, and those tagged 2 moved as one body. The undoped stacks' and crystalline oxides' values were calculated beforehand in the DFT code, with the same PAW files. A threshold shift is the vacuum step of a blank, which is the same stack with a layer of HfO₂, less this stack's.", "check_against_measurements": "This method missed its check: for six elements, differences between mean shifts were 0.32 V off, where 0.25 was allowed and predicting no change gives 0.44. That supports a large change's direction, and not its size. The other quantities are unchecked. No measured shift was compared for Li. Measured with Sr alone, in other stacks: the most negative of five caps of unknown dose (Kirsch et al., Applied Physics Letters, 2008), whose shifts were 0.25 to 0.6 V in size (Sivasubramani et al., VLSI Symposium 2007).", "limits": "There is no silicon channel, gate metal or fixed charge, and the layer was put at the interface by hand. The potentials have no explicit long-range electrostatics. PET-MAD's energies favour large dipoles more than r²SCAN's do, so it probably exaggerates differences between layers. The slab's free faces can set its gap. The melt's height is fixed by an assumed volume for each oxide, which the added thickness mostly repeats.", "note": "This is one small glass. Its step scatters from glass to glass by 0.6 to 1.2 V, depending on the layer, so only the mean of many is a prediction. A state's shares are as the DFT code divides it among the atoms, and another division would give other shares.", "zero_of_the_shifts": "The blank only adds HfO₂ to HfO₂, which should shift nothing, yet its vacuum step lies 0.26 ± 0.05 V from that of the stack with no layer, for an unknown cause. So the zero of these shifts is unsure by about that much, and those from the blank were mostly more negative than the measured ones.", "threshold_shift_of_all_cells_V": {"mean": -1.035, "standard_error": 0.076, "cells": 128, "mean_from_the_stack_with_no_layer": -0.77}, "r2SCAN": {"vacuum_step_hafnia_less_silica_eV": -1.059, "slab_gap_eV": 4.414, "highest_filled_state_shares": {"O": 0.95, "Si": 0.03, "Hf": 0.02, "Sr": 0.0, "Li": 0.0}, "lowest_empty_state_shares": {"O": 0.44, "Si": 0.0, "Hf": 0.55, "Sr": 0.0, "Li": 0.0}, "threshold_shift_V": 0.091, "largest_force_left_eV_per_angstrom": 0.089, "dopants": {"Li": {"effective_coordination_number": 3.46, "oxygen_bond_angstrom": 1.973, "share_of_its_oxygens_on_Si": 0.62, "share_of_its_oxygens_on_Hf": 0.57}, "Sr": {"effective_coordination_number": 5.72, "oxygen_bond_angstrom": 2.646, "share_of_its_oxygens_on_Si": 0.57, "share_of_its_oxygens_on_Hf": 0.79}}, "Si_O_Si_bridges": 38, "oxygens_on_one_Si": 21, "O_O_bonds": 0}, "structure_from_the_learned_potentials": {"cell_angstrom": [10.5, 10.5, 28.0], "elements": "O O O Si O O Si O O Si Si Si O O Si Si O Si O Si O Si Si Si O O Si O Si O O O Si Si O O Si O O Si O O Si O O O O O O O O O O Si O Si Si O O Si O O O O O O O O Si O O O O Hf Hf O O O O O O O O Hf Hf O O Hf O O O Hf O O O O Hf Hf O O O O Hf O Hf O O O Hf O Hf Hf O O O O O Hf Hf Hf O O O Hf Hf O O Hf O Hf O O O Hf O Hf O O O O Hf O Hf O O Sr O O Li Li O Sr Li Li O Li Li", "tags": "0110111100111100010000100000110111010111101111010000110011100111100010102121122122212112121111111122221112222122121112211221221112222211211222111111111111111", "positions_angstrom": [[9.99, 1.163, 5.417], [7.509, 3.266, 12.886], [2.115, 7.367, 13.734], [6.334, 0.602, 7.206], [0.202, 8.071, 9.303], [9.314, 4.99, 11.675], [9.405, 3.75, 10.714], [9.869, 2.336, 11.408], [8.33, 4.993, 7.909], [7.31, 4.896, 9.173], [0.972, 3.042, 8.832], [4.442, 8.801, 9.909], [7.674, 8.916, 10.517], [0.063, 4.089, 9.638], [10.016, 8.405, 7.797], [2.273, 7.023, 7.027], [2.165, 5.665, 6.128], [6.942, 7.519, 10.98], [5.89, 4.426, 8.493], [10.462, 2.546, 6.206], [2.137, 4.033, 8.198], [7.879, 7.685, 5.983], [4.749, 1.139, 13.842], [8.198, 4.75, 6.292], [9.816, 9.944, 7.296], [5.176, 10.099, 6.654], [4.969, 8.501, 6.876], [7.59, 0.715, 6.188], [7.023, 5.687, 15.874], [7.144, 6.31, 9.915], [8.616, 7.689, 7.421], [3.746, 10.421, 13.665], [1.297, 6.21, 12.786], [7.535, 1.659, 12.598], [2.608, 6.528, 8.552], [7.922, 3.666, 10.029], [9.007, 10.452, 5.971], [2.235, 4.887, 12.708], [2.81, 8.532, 10.115], [7.899, 10.445, 9.962], [1.039, 0.12, 11.729], [3.49, 7.952, 6.432], [1.9, 7.337, 15.465], [8.714, 0.944, 13.432], [7.388, 1.118, 10.991], [6.808, 4.301, 16.713], [8.546, 9.016, 5.22], [8.545, 5.895, 15.33], [6.987, 0.029, 8.571], [0.841, 7.789, 7.076], [8.214, 6.169, 5.449], [1.482, 3.083, 5.845], [4.49, 10.363, 10.171], [5.881, 0.2, 16.41], [6.249, 7.796, 6.138], [5.566, 3.624, 7.094], [1.671, 7.389, 9.773], [5.32, 7.934, 11.056], [1.357, 1.77, 9.806], [2.477, 4.132, 6.613], [10.492, 2.224, 7.788], [4.006, 4.044, 15.698], [7.265, 9.128, 19.112], [9.504, 0.241, 9.894], [6.098, 0.91, 12.952], [5.664, 2.043, 7.406], [4.088, 3.887, 6.466], [4.992, 8.235, 8.465], [0.171, 1.022, 10.774], [6.736, 4.058, 6.045], [1.306, 6.73, 11.215], [9.41, 3.754, 5.862], [3.421, 0.425, 20.767], [0.332, 3.793, 18.758], [2.009, 5.682, 21.252], [1.559, 2.123, 14.169], [1.848, 5.48, 19.041], [8.629, 2.184, 22.731], [8.631, 9.179, 22.732], [4.518, 8.288, 18.613], [0.894, 0.433, 20.966], [6.145, 3.934, 20.967], [0.572, 9.183, 22.778], [3.456, 9.155, 17.209], [9.925, 0.432, 22.359], [3.159, 7.037, 16.608], [9.73, 5.12, 17.822], [2.01, 9.182, 21.252], [4.232, 2.608, 13.393], [8.63, 5.684, 22.734], [5.173, 0.296, 17.892], [3.129, 4.931, 17.212], [6.306, 5.48, 14.427], [1.31, 3.754, 17.041], [4.76, 5.637, 18.347], [9.619, 3.603, 14.845], [6.222, 7.416, 18.559], [8.282, 5.236, 13.324], [8.673, 7.427, 20.774], [3.38, 9.18, 22.725], [8.673, 0.428, 20.775], [0.571, 2.183, 22.779], [0.784, 0.548, 17.996], [9.78, 9.822, 18.341], [10.431, 5.18, 15.897], [6.146, 0.435, 20.966], [3.42, 3.929, 20.768], [0.892, 3.932, 20.964], [4.673, 7.432, 22.353], [7.182, 5.702, 19.198], [7.261, 9.183, 21.259], [2.008, 2.183, 21.251], [10.404, 5.99, 13.628], [5.819, 2.182, 22.78], [4.342, 3.154, 18.203], [7.351, 6.951, 12.444], [7.069, 2.239, 19.123], [4.672, 0.431, 22.352], [9.925, 3.932, 22.358], [3.772, 1.396, 18.737], [1.865, 2.091, 19.16], [0.894, 7.432, 20.965], [6.146, 7.434, 20.968], [2.748, 3.692, 14.174], [4.673, 3.932, 22.352], [5.82, 5.682, 22.78], [0.454, 7.167, 16.232], [10.158, 1.768, 14.553], [6.631, 7.039, 16.655], [7.26, 2.183, 21.258], [3.378, 2.18, 22.722], [3.38, 5.684, 22.723], [0.573, 5.681, 22.778], [9.925, 7.431, 22.357], [5.363, 1.374, 15.38], [6.156, 4.047, 18.574], [3.422, 7.428, 20.767], [9.829, 1.971, 18.515], [1.974, 9.373, 18.806], [8.67, 3.931, 20.775], [7.26, 5.683, 21.26], [5.819, 9.184, 22.779], [8.185, 0.477, 18.569], [2.181, 8.993, 15.617], [0.222, 0.736, 16.094], [5.103, 7.847, 13.917], [1.927, 5.422, 15.343], [7.451, 0.356, 16.698], [5.46, 1.08, 11.006], [2.18, 0.434, 15.259], [5.186, 9.319, 15.903], [10.302, 7.489, 18.614], [3.435, 6.875, 19.054], [5.694, 3.504, 15.111], [2.777, 0.686, 17.137], [2.128, 9.687, 12.947], [2.626, 0.208, 10.451]]}, "structure_after_r2SCAN": {"cell_angstrom": [10.5, 10.5, 28.0], "elements": "O O O Si O O Si O O Si Si Si O O Si Si O Si O Si O Si Si Si O O Si O Si O O O Si Si O O Si O O Si O O Si O O O O O O O O O O Si O Si Si O O Si O O O O O O O O Si O O O O Hf Hf O O O O O O O O Hf Hf O O Hf O O O Hf O O O O Hf Hf O O O O Hf O Hf O O O Hf O Hf Hf O O O O O Hf Hf Hf O O O Hf Hf O O Hf O Hf O O O Hf O Hf O O O O Hf O Hf O O Sr O O Li Li O Sr Li Li O Li Li", "tags": "0110111100111100010000100000110111010111101111010000110011100111100010102121122122212112121111111122221112222122121112211221221112222211211222111111111111111", "positions_angstrom": [[9.99, 1.163, 5.417], [7.267, 3.3, 12.747], [1.823, 7.459, 13.614], [6.334, 0.602, 7.206], [0.184, 8.129, 9.286], [9.238, 4.982, 11.668], [9.378, 3.74, 10.724], [9.835, 2.345, 11.482], [8.33, 4.993, 7.909], [7.31, 4.896, 9.173], [0.968, 3.034, 8.849], [4.396, 8.825, 9.877], [7.665, 8.926, 10.5], [0.048, 4.067, 9.657], [10.016, 8.405, 7.797], [2.273, 7.023, 7.027], [2.165, 5.665, 6.128], [6.893, 7.55, 10.941], [5.89, 4.426, 8.493], [10.462, 2.546, 6.206], [2.137, 4.033, 8.198], [7.879, 7.685, 5.983], [4.418, 1.242, 13.628], [8.198, 4.75, 6.292], [9.816, 9.944, 7.296], [5.176, 10.099, 6.654], [4.969, 8.501, 6.876], [7.59, 0.715, 6.188], [6.667, 5.755, 15.718], [7.121, 6.32, 9.896], [8.616, 7.689, 7.421], [3.458, 10.5, 13.442], [0.997, 6.29, 12.698], [7.257, 1.698, 12.504], [2.608, 6.528, 8.552], [7.917, 3.644, 9.996], [9.007, 10.452, 5.971], [1.852, 4.922, 12.612], [2.783, 8.515, 10.124], [7.862, 10.459, 9.961], [0.905, 0.093, 11.774], [3.49, 7.952, 6.432], [1.551, 7.479, 15.316], [8.378, 0.959, 13.383], [7.268, 1.136, 10.921], [6.432, 4.394, 16.583], [8.546, 9.016, 5.22], [8.201, 6.001, 15.238], [6.987, 0.029, 8.571], [0.841, 7.789, 7.076], [8.214, 6.169, 5.449], [1.482, 3.083, 5.845], [4.41, 10.389, 10.085], [5.47, 0.342, 16.245], [6.249, 7.796, 6.138], [5.566, 3.624, 7.094], [1.634, 7.41, 9.745], [5.28, 7.98, 11.021], [1.322, 1.768, 9.85], [2.477, 4.132, 6.613], [10.492, 2.224, 7.788], [3.677, 4.164, 15.591], [6.818, 9.275, 18.922], [9.45, 0.3, 9.89], [5.782, 1.015, 12.761], [5.664, 2.043, 7.406], [4.088, 3.887, 6.466], [4.992, 8.235, 8.465], [0.116, 1.03, 10.796], [6.736, 4.058, 6.045], [1.136, 6.782, 11.141], [9.41, 3.754, 5.862], [2.942, 0.584, 20.585], [-0.103, 3.948, 18.597], [1.529, 5.84, 21.07], [1.288, 2.209, 14.066], [1.41, 5.634, 18.873], [8.15, 2.342, 22.549], [8.152, 9.338, 22.551], [4.093, 8.462, 18.453], [0.414, 0.591, 20.784], [5.665, 4.092, 20.785], [0.092, 9.341, 22.596], [3.024, 9.307, 17.047], [9.446, 0.59, 22.177], [2.769, 7.21, 16.487], [9.329, 5.282, 17.669], [1.53, 9.34, 21.07], [3.92, 2.728, 13.203], [8.151, 5.842, 22.552], [4.74, 0.492, 17.707], [2.736, 5.066, 17.066], [6.01, 5.491, 14.255], [0.892, 3.892, 16.883], [4.341, 5.805, 18.191], [9.315, 3.781, 14.601], [5.778, 7.562, 18.347], [8.077, 5.241, 13.246], [8.194, 7.585, 20.592], [2.9, 9.338, 22.543], [8.194, 0.586, 20.594], [0.092, 2.341, 22.598], [0.335, 0.724, 17.806], [9.342, 9.986, 18.14], [10.103, 5.327, 15.765], [5.666, 0.593, 20.784], [2.941, 4.088, 20.587], [0.413, 4.09, 20.782], [4.194, 7.59, 22.172], [6.737, 5.864, 19.015], [6.782, 9.342, 21.077], [1.528, 2.342, 21.069], [10.106, 6.169, 13.56], [5.34, 2.341, 22.598], [3.886, 3.322, 18.07], [7.248, 7.002, 12.411], [6.602, 2.384, 18.952], [4.193, 0.59, 22.17], [9.446, 4.09, 22.176], [3.331, 1.556, 18.578], [1.418, 2.244, 18.982], [0.415, 7.59, 20.784], [5.667, 7.592, 20.786], [2.456, 3.772, 14.052], [4.194, 4.09, 22.171], [5.34, 5.84, 22.599], [0.107, 7.303, 16.089], [9.851, 1.929, 14.315], [6.175, 7.124, 16.426], [6.78, 2.342, 21.076], [2.899, 2.339, 22.54], [2.901, 5.842, 22.541], [0.094, 5.839, 22.596], [9.446, 7.59, 22.176], [4.987, 1.493, 15.18], [5.719, 4.192, 18.423], [2.943, 7.586, 20.585], [9.386, 2.13, 18.351], [1.522, 9.528, 18.618], [8.191, 4.089, 20.594], [6.781, 5.841, 21.078], [5.34, 9.343, 22.598], [7.744, 0.626, 18.395], [1.783, 9.15, 15.415], [-0.213, 0.949, 15.908], [5.039, 7.928, 13.836], [1.605, 5.544, 15.227], [7.038, 0.493, 16.528], [5.348, 1.199, 10.777], [1.818, 0.604, 15.1], [4.793, 9.446, 15.77], [9.862, 7.662, 18.429], [2.982, 7.044, 18.871], [5.344, 3.596, 14.948], [2.341, 0.844, 16.976], [1.823, 9.535, 13.063], [2.588, 0.174, 10.694]]}, "run_times": ["melt and quench of 2 cells with the learned potential PET-MAD, 64 runs (157 atoms): 3,216 to 5,076 s each on 4 vCPUs (AMD EPYC).", "r²SCAN relaxation, 128 runs (157 atoms): 80 to 782 s each on 16 vCPUs (AMD EPYC, Intel Xeon).", "HSE06 single point, 4 runs (157 atoms): 375 to 654 s each on 16 vCPUs (AMD EPYC)."]}